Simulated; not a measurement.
{"formula": "SnGe7Te8", "space_group": "R3m", "property": "point defect", "of": {"defect": "In on Sn's site"}, "method": {"name": "HSE06 supercell at one k-point, with the atoms held where r²SCAN+rVV10 left them after a search in PBEsol, and corrected for its size, with r²SCAN+rVV10's changes of energy in a larger supercell of 128 atoms at four k-points", "program": "VASP 6.6.1, with our DFT code for the band gap and the permittivities, our DFT code for the step to the valence-band top, and pydefect 0.10.1 for the correction", "known_error": "Twenty donors' levels were 0.13 eV from measured ones on average, but the eight deeper than 0.1 eV were 0.3 off and the worst 1.2; those tests had no larger supercell. Any check of this hybrid's levels against measurement, here or in the notes, used r²SCAN's step from the supercell's highest filled level to the valence-band top. None was repeated with the hybrid's own step, which is used here. That step is calculated in our DFT code, and is taken to be the same in VASP. The hybrid's difference from r²SCAN was taken in the first supercell, in which the perfect crystal differs by 0.17 Å (root mean square) from the crystal's own cell. It is assumed to hold for the unmoved crystal too, which wasn't tested, so the levels' places in the gap are less sure."}, "notes": ["Only the nearest neighbours are listed, so longer bonds may be left out.", "The remaining notes are on the crystal's structure and ground state.", "The ground state's two gaps alone don't show whether spin–orbit coupling has inverted the bands."], "caution": "Some of these results are doubtful; see the notes after them.", "structure": {"cell": {"a": 8.415, "c": 21.837}, "sites": [["Sn", "3a", 0, 0, 0], ["Ge", "3a", 0, 0, 0.4979], ["Ge", "9b", 0.1672, 0.8328, 0.3267], ["Ge", "9b", 0.1662, 0.8338, 0.8279], ["Te", "3a", 0, 0, 0.2611], ["Te", "3a", 0, 0, 0.7614], ["Te", "9b", 0.1619, 0.8381, 0.5923], ["Te", "9b", 0.1685, 0.8315, 0.0964]], "relaxed_in": "r²SCAN+rVV10", "starting_structure": "an ordered model of a disordered alloy, made by putting other elements into a structure from the Materials Project or the Crystallography Open Database and relaxing it with the learned potential PET-OMat"}, "values": {"host_band_gap_eV": 0.56, "stable_charges": [0, -1], "transition_levels": [{"charges": "0/-1", "above_valence_band_eV": null, "below_conduction_band_eV": null}]}, "ground_state": {"method": "r²SCAN+rVV10", "program": "our DFT code", "energy_above_hull_meV_per_atom": 30, "magnetic_order": "none"}, "notes_on_the_results": {"notes": ["Charges from +1 to −1 were calculated, in a supercell of 64 atoms whose images lie 12.1 Å apart. There, at one mean-value k-point, away from Γ, VASP relaxed six defect structures with PBEsol, and then, with r²SCAN+rVV10, the best at each charge that the defect held. A relaxation stops, often at its first step in the second functional, once it is predicted to gain under 4 meV more in the first or 8 meV in the second, and that gain is counted. One that runs out of steps may have up to 50 meV left. The size correction (after Kumagai and Oba) uses a static permittivity of 34 to 93 by axis, from our DFT code's perturbation theory with r²SCAN. That functional gives this crystal a direct gap of only 0.38 eV, so the permittivity is a rough one, from a coarse k-mesh that avoids the points of high symmetry.", "VASP then ran HSE06 on three of the defect's structures and on the perfect cell, with the atoms held. Those are the states that were stable in r²SCAN or might become so, and the hybrid hasn't tested any other charge. The valence-band top is the perfect cell's highest level, moved by HSE06's own step from its k-point to the true top, and the gap of 0.6 eV is HSE06's by our DFT code. These values leave out spin–orbit coupling, which narrows the ground state's gap by 0.02 eV. The step from the perfect cell's highest filled level to the valence-band top is 0.21 eV, by two HSE06 runs in our DFT code on r²SCAN+rVV10's structures: the perfect supercell at its one k-point, and the crystal's own cell on a k-mesh. Having only one k-point shifts that level, usually downwards through the exact exchange, and counting the step from it cancels that error.", "A carrier is widely spread in the hybrid. In so small a cell its exchange with itself and the size correction then make its level too deep, so that isn't settled. In our tests such acceptors came out 0.15 to 0.35 eV deeper than measured.", "With r²SCAN+rVV10, VASP also relaxed the states that the first supercell counted, and that come within 1 eV of being stable, in a larger supercell, of 128 atoms whose images lie 16.8 Å apart, and corrected them likewise. That changed their energies by +0.18 eV at +1, +0.07 eV at 0 and −0.03 eV at −1. Those relaxations had one k-point, and the energies are from a last single point on a shifted 2×2×2 mesh, which is four k-points. In the first supercell the perfect crystal's atoms relaxed by 0.17 Å (root mean square) from the structure that gives its band edges, and in the larger by only 0.02 Å. So the first move is taken to be an artefact of that cell's one k-point, and those changes include undoing it. The search for the defect's site and structures, and for the charges that it holds, was made in the first cell, so a lower site or state may have been missed, and the bond lengths that are given here are rough. HSE06 wasn't run in that cell, and its energies at those charges are given the same changes.", "As the Fermi level rises through the gap, the defect's charge goes from 0 to −1. (0/−1) isn't settled, and came out 0.02 eV above the valence-band top and 0.53 eV below the conduction-band bottom. No positive state was found to be stable in the gap (though the crossing (+1/0) lies only 0.06 eV inside the valence band).", "At a charge of −1, it has 6 Te at 3.01 to 3.23 Å, where Sn had 6 Te at 2.98 to 3.23 Å. At a charge of 0, with one unpaired electron, it has 6 Te at 2.98 to 3.20 Å, where Sn had 6 Te at 2.98 to 3.23 Å.", "At a charge of 0 a carrier has a wide orbital, which in so small a cell gains up to 0.07 eV too much by exchange with itself, so it may be bound that much less.", "The remaining notes are on the crystal's structure and ground state.", "In r²SCAN+rVV10, a gap as narrow as this crystal's is often half the real one, or less."]}, "run_times": {"this_property": ["Our DFT code, r²SCAN single point, 2 runs (16 atoms): 9 s (3×3×3 k-mesh) and 27 s (108 k-points) on 4 vCPUs (Intel Xeon 6975P-C).", "Our DFT code, r²SCAN single point with band energies, 4 runs (16 atoms): from 13 s (4×4×4 k-mesh, bands at 3 k-points) to 1.9 min (4×4×4 k-mesh, bands at 50 k-points) on 4 vCPUs, summing to 3.2 min.", "Our DFT code, HSE06 single point with band energies (16 atoms, 50 k-points, bands at 3 k-points): 4.4 min on 16 vCPUs (AMD EPYC).", "Our DFT code, r²SCAN DFPT permittivity and Born charges with their ground state (16 atoms, 25 k-points): 4.3 min on 16 vCPUs (AMD EPYC).", "Our DFT code, r²SCAN DFPT Γ-point phonons with their ground state (16 atoms, 25 k-points): 29 min on 16 vCPUs (AMD EPYC).", "pydefect, finite-size charge corrections, 12 runs: 2 to 3 s each on 4 vCPUs, summing to 30 s.", "Our DFT code, HSE06 single point of the perfect supercell for the step to the valence-band top (64 atoms, 1 k-point): 17 s on 16 vCPUs (Intel Xeon).", "Our DFT code, HSE06 single point with band edges for the step to the valence-band top (16 atoms, 64 k-points): 26 s on 16 vCPUs (Intel Xeon).", "Its runs, timed or not, include those on the perfect crystal, and the semilocal search for the defect's structures."]}}